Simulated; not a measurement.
{"formula": "Mg2AgSn", "space_group": "P4/mmm", "property": "plasma frequency and Fermi velocity", "method": {"name": "r²SCAN", "program": "The DFT code and BoltzTraP2 26.3.1", "known_error": "In our tests on 28 metals, its plasma frequencies missed the measured ones by 13% in the median and were mostly too high, most of all in the magnets Fe and FeSn, at 1.7 and 2.6 times the measured."}, "notes": ["BoltzTraP2 interpolated the bands from 576 irreducible k-points. The sums over the Fermi surface are at 300 K, without spin–orbit coupling. The plasma frequency is Drude's, unscreened. All electrons are taken to have one mean free path λ, which isn't calculated. Correlations that make electrons heavier are left out."], "values": {"plasma_frequency_eV": 7.24, "rms_fermi_velocity_1e5_m_per_s": 11.7, "resistivity_times_mean_free_path_1e-16_ohm_m2": 11.4, "lowest_plasma_frequency_eV": 7.22, "highest_plasma_frequency_eV": 7.27, "resistivity_times_mean_free_path_along_best_axis_1e-16_ohm_m2": 10.7, "resistivity_times_mean_free_path_along_worst_axis_1e-16_ohm_m2": 11.7}, "structure": {"cell": {"a": 4.404, "c": 4.21}, "sites": [["Mg", "2e", 0, 0.5, 0.5], ["Ag", "1a", 0, 0, 0], ["Sn", "1c", 0.5, 0.5, 0]], "relaxed_in": "r²SCAN", "starting_structure": "a calculated one from the Alexandria database"}, "ground_state": {"method": "r²SCAN", "program": "dft", "energy_above_hull_meV_per_atom": 71, "magnetic_order": "none"}, "notes_on_the_results": {"notes": ["The plasma frequency is 7.22 eV in the ab plane and 7.27 along c, with a root mean square of 7.24. On their own k-mesh, these sums have 0.30 states per eV and atom at the Fermi level.", "The resistivity times λ is 11.7 × 10⁻¹⁶ Ω m² in the ab plane and 10.7 along c, with a harmonic mean of 11.4."]}, "run_times": {"this_property": ["r²SCAN single point with band energies, 5 runs (4 atoms, 588 k-points): from 7 s (bands at 100 k-points) to 16 s (bands at 320 k-points) on 4 vCPUs (Intel Xeon), summing to 54 s.", "BoltzTraP2, band interpolation and Boltzmann transport, 3 runs (4 atoms, 6 bands): from 9 s (576 irreducible k-points) to 13 s (100 irreducible k-points) on 4 vCPUs (AMD EPYC), summing to 33 s.", "Together these used 5.8 vCPU-minutes."]}}